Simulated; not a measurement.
{"formula": "TaWS4", "space_group": "Cmm2", "property": "one free layer's structure and bands, and the energy to peel it off the crystal", "method": {"name": "r²SCAN+rVV10", "program": "dft", "known_error": "In our tests its exfoliation energies lay within the wide scatter of measurements for three crystals and 35% under the one measurement for a fourth, and of gapless layers only graphene has been compared, whose work function it put 0.3 eV too low."}, "notes": ["The layer's values leave out spin–orbit coupling.", "The shortest contact between the crystal's layers is S–S.", "The layer was relaxed with about 14 Å of vacuum between its images, keeping its symmetry, and wasn't tested for distortions or unstable vibrations. Its cell is converged to about 0.3% by its stress, with any steps made between relaxations in fixed cells.", "The space group and the ground state are the bulk crystal's, as are the sizes of the errors in the later notes, though their warnings about the method hold for the layer too."], "caution": "Some of these results are doubtful; see the notes after them.", "values": {"exfoliation_energy_meV_per_Å2": 22.6, "exfoliation_energy_meV_per_atom": 69, "exfoliation_energy_from_a_better_stacking_meV_per_Å2": 24.4, "layer_band_gap_eV": 0.0, "layer_states_at_fermi_level_per_eV_per_atom": 0.34, "layer_work_function_eV": 6.02, "layer_magnetic_order": "none", "layer_thickness_between_outermost_nuclei_Å": 3.12, "layer_strain_when_freed_percent": {"least": -0.1, "greatest": 0.2}, "layer_spacing_in_the_crystal_Å": 6.19, "shortest_contact_between_layers_Å": 3.47}, "structure": {"free_layer": {"layer_group_in_its_standard_setting": "pm2m", "cell": {"a": 3.258, "b": 5.654, "gamma": 90.0}, "columns": ["element", "x", "y", "height_Å"], "atoms": [["Ta", 0.0, 0.0826, 0.0], ["W", 0.5, 0.5907, 0.0], ["S", 0.5, 0.9171, -1.559], ["S", 0.0, 0.4251, -1.529], ["S", 0.0, 0.4251, 1.529], ["S", 0.5, 0.9171, 1.559]], "relaxed_in": "r²SCAN+rVV10"}, "bulk_crystal": {"cell": {"a": 3.26, "b": 12.374, "c": 5.64}, "sites": [["Ta", "2a", 0, 0, 0], ["W", "2b", 0, 0.5, 0.4926], ["S", "4e", 0, 0.1237, 0.6577], ["S", "4e", 0, 0.374, 0.1657]], "relaxed_in": "r²SCAN+rVV10", "starting_structure": "a calculated one from the Open Quantum Materials Database"}}, "ground_state": {"method": "r²SCAN+rVV10", "program": "dft", "energy_above_hull_meV_per_atom": 17, "magnetic_order": "none"}, "notes_on_the_results": {"notes": ["By an estimate from runs of rigid layers, the crystal would gain 1.8 meV/Å² by sliding its layers to another stacking."]}, "run_times": {"this_property": ["r²SCAN+rVV10 single point, 24 runs (6 atoms, 1,870 k-points): 17 to 33 s each on 16 vCPUs (AMD EPYC), summing to 9.6 min.", "r²SCAN+rVV10 single point, 4 runs (6 atoms, 170 k-points, cell with vacuum): from 15 s to 42 s (spin-polarised) on 4 vCPUs (AMD EPYC), summing to 1.8 min.", "r²SCAN+rVV10 relaxation in a fixed cell, 4 runs (6 atoms, 170 k-points, cell with vacuum): from 10 s (4 steps) to 16 s (5 steps) on 16 vCPUs (AMD EPYC), summing to 50 s.", "r²SCAN+rVV10 single point with band energies (6 atoms, 170 k-points, bands at 160 k-points, cell with vacuum): 13 s on 16 vCPUs (AMD EPYC).", "Together these used 3.0 vCPU-hours."]}}